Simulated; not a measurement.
{"formula": "TlAg2MoCl8", "space_group": "P-1", "property": "effective masses", "method": {"name": "r²SCAN+U+rVV10 without spin–orbit coupling or phonons, as the bare bands' conductivity masses, averaged over each edge's carriers at 300 K", "program": "The DFT code and BoltzTraP2 26.3.1"}, "notes": ["A carrier's mass is the harmonic mean over directions.", "The distance to the next band is the least at one k-point, among the states within 0.1 eV of the edge.", "Spin–orbit coupling on its heavy atoms can change the masses markedly.", "The moments are held in their order, which a real crystal may have lost at 300 K. Another order, even of nearly the same energy, can halve or double a heavy mass.", "These masses can depend strongly on the U, and with the same U two codes differed by a quarter in one of our tests. Real carriers in such a crystal may hop as small polarons, which are left out.", "The remaining notes are on the crystal's structure and ground state.", "r²SCAN+U+rVV10 can choose the wrong magnetic order, or give one to a crystal that really has none."], "caution": "Some of these results are doubtful; see the notes after them.", "values": {"electron_mass_mₑ": 2.3, "electron_masses_by_direction_mₑ": {"at 11° from c": 1.7, "at 24° from [1−10]": 1.9, "at 4° from [110]": 5.3}, "electron_mass_within_layers_mₑ": 2.3, "electron_density_of_states_mass_mₑ": 1.9, "effective_density_of_conduction_states_at_300_K_per_cm3": 6.3e+19, "distance_to_the_next_conduction_band_of_its_spin_eV": 0.29, "hole_mass_mₑ": 8.9, "hole_masses_by_direction_mₑ": {"at 13° from a": 6.4, "at 13° from c": 6.7, "at 3° from the normal to the ac plane": 32}, "hole_mass_within_layers_mₑ": 6.5, "hole_density_of_states_mass_mₑ": 8.9, "effective_density_of_valence_states_at_300_K_per_cm3": 6.7e+20, "distance_to_the_next_valence_band_of_its_spin_eV": 0.0}, "structure": {"cell": {"a": 6.783, "b": 6.128, "c": 7.682, "alpha": 71.43, "beta": 89.88, "gamma": 78.53}, "sites": [["Tl", "1a", 0, 0, 0], ["Ag", "2i", 0.4974, 0.0093, 0.2555], ["Mo", "1b", 0, 0, 0.5], ["Cl", "2i", 0.0978, 0.2559, 0.2041], ["Cl", "2i", 0.1044, 0.2468, 0.6695], ["Cl", "2i", 0.3418, 0.7524, 0.5594], ["Cl", "2i", 0.353, 0.7575, 0.0636]], "relaxed_in": "r²SCAN+U+rVV10 (U = 2.7 eV on Mo)", "starting_structure": "a calculated one from the Alexandria database"}, "ground_state": {"method": "r²SCAN+U+rVV10", "program": "dft", "energy_above_hull_meV_per_atom": 18, "magnetic_order": "antiferromagnetic"}, "notes_on_the_results": {"notes": ["The gap of these bands, 1.05 eV, is well under HSE06's, 1.75, so their edges may be other states than the real ones, or have other shapes.", "The magnetic cell is twice as large as the crystal's primitive cell. That folds the bands, so the next band can be the same one, brought from another wavevector.", "The remaining notes are on the crystal's structure and ground state.", "The crystal's relaxation moved far from the starting structure.", "The gap in r²SCAN+U+rVV10 may be too narrow, but a U on Mo or W can also open a gap in a crystal that is really a metal."], "on_the_method": {"known_error": "We have no test on magnets or on bands as narrow as its holes', whose masses depend strongly on the functional and the U, and whose real carriers often hop as small polarons."}}, "run_times": {"this_property": ["r²SCAN+U+rVV10 single point with band energies, 7 runs (24 atoms, 72 k-points, spin-polarised): from 45 s to 2.6 min (both of those: bands at 160 k-points) on 16 vCPUs, summing to 10 min.", "BoltzTraP2, band interpolation and Boltzmann transport (24 atoms, 18 bands, 577 irreducible k-points): 8 s on 4 vCPUs (AMD EPYC).", "Together these used 2.7 vCPU-hours."]}}